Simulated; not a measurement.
{"step": "Al(CH3)2Cl* → Al(CH3)2* + Cl*", "covered_by": "CH3*, 7 in the cell, or 6.5 a nm²", "face": "RuAl(100)", "about": "Part of a network of reactions for the thermal atomic layer deposition of RuAl on itself. The slab was cut from the crystal at rev-vdW-DF2's lattice (a = 2.993 Å), and is 8.8 Å thick, with its lowest 57% of atoms held and Al outermost. In rev-vdW-DF2 it had the lowest surface energy of 8 endings of 5 low-index faces that aren't polar, each in its smallest cell, at chemical potentials midway between those of the film's equilibria with its two neighbouring solids. In rev-vdW-DF2's tests of this slab with Cl, CO and an adatom, a finer k-mesh than the energies' moved an energy of adsorption by up to 0.02 eV (0.9%), a wider cell (where the site was the same) by 0.02 eV (0.9%), and more held layers by 0.02 eV (1.2%), where the percentages are of those energies' mean size.", "method": "Plane-wave PAW DFT in our DFT code. rev-vdW-DF2 made the structures and vibrations, from starts that learned potentials proposed, and r²SCAN+rVV10, optB88-vdW and RPBE are single points on those structures. optB88-vdW is close kin to rev-vdW-DF2, so their agreement shows little. RPBE has no dispersion, so it binds large fragments too weakly, to the slab and to each other. A star marks what is adsorbed. Energies are electronic, with no zero-point energy unless they say so. PET-MAD ran with D3 dispersion. The slab is Al48Ru36, with its lowest 48 atoms held, in a cell of 1.07 nm² by 27.5 Å, with a dipole correction. Its k-mesh is 2×2 shifted for structures and 3×3 for energies, which are extrapolated from a Gaussian smearing of 0.2 eV. Each energy had a search for lower electronic states. rev-vdW-DF2's also tested for a magnet, and the other methods have spin only where it found one. In a bond or a structure the slab's atoms are marked (s) and the layer's (l), and z is from the slab's highest atom under the layer alone. Atoms count as bonded within 1.22 times the sum of their covalent radii plus 0.1 Å, and hollows of different stacking aren't told apart. Wavenumbers are with the slab held still, so by the reduced mass the stretch of a bond to one of its atoms is too low, by up to about half where that atom is much the lighter. The layer is held still too, so the stretch of a heavy atom's bond to one of its light atoms can be several times too low. The layer's copies are spectators, and whatever the equation names is added to them. Every structure has that same count, which stay whole on the slab but are arranged anew, and its energy is taken against the layer alone, as its own search arranged it, which needn't be the lowest way. What is added can squeeze the spectators into the rest of a small cell, which can cost more than on a wide face at this coverage. Only a metal atom that is added, bare or in a complex, may bond to spectators, and not if one of its ligands is their like. Any other bond to one counts as another species, and so as another step. Whether such a layer would form, or last at a process's temperature, isn't tested here. Each reactant and product is at its lowest found, in a cell of its own with the whole layer. But Al(CH3)2Cl* was sought by landing the free molecule, so a lower form may lie behind a barrier. A path may pass through such a form, and the values still count from the given one.", "the_layer_alone_in_rev-vdW-DF2": {"copies_by_their_bonds": {"C to 1 Al": 7}}, "search": "The learned potential PET-MAD began 18 scans and 40 guesses with the bonds half made, tried tops in 64 further arrangements of the spectators, and refined the lowest. DFT tried 1 of its lowest paths, and a lower one may exist. Moves between sites, of the spectators too, are taken to be faster than the step.", "known_errors": ["Against 15 barriers of small molecules on Ru, Rh, Ir and NiAl, derived from measurements (three are those of functionals that match molecular beams, one of them RPBE), the mean absolute error was 0.41 eV (46% of the mean size) in rev-vdW-DF2, 0.50 (55%) in r²SCAN+rVV10, 0.35 (39%) in optB88-vdW and 0.16 (18%) in RPBE. On average rev-vdW-DF2 put the 7 from the gas 0.56 eV (77%) too low, the 5 splittings on the surface 0.29 eV (31%) too low and the 3 recombinations 0.28 eV (22%) too high. In rev-vdW-DF2, 29 differences between them of over 0.2 eV (0.87 on average) were 58% off, and 86% had the right sign. So rev-vdW-DF2 missed our pass mark (0.2 eV and 25%, with differences under 50% off and 85% right in sign). RPBE met it. Trends between faces are barely tested. No measured case had a halogen, a precursor or a large ligand, or was on Mo or a silicide.", "In all 26 whole reactions that were checked against tabulated enthalpies (of metal halides, carbonyls and RuO₄), all four methods put the way from the gaseous precursor to the film too far uphill, by a mean 1.6 to 1.9 eV a molecule (47% to 57% of the mean size). Their spread doesn't show this error, and how it's shared among the steps is unknown.", "That check is of clean faces. Among spectators only two values were checked, water's binding among O on Ru and CO's barrier to burning among O on Rh (with 0.44 of a layer, against the measured 0.5), and the mean absolute error was 0.18 eV (20% of the mean size) in rev-vdW-DF2, 0.33 (37%) in r²SCAN+rVV10, 0.18 (21%) in optB88-vdW and 0.27 (30%) in RPBE. These are too few for a pass.", "A lower arrangement may exist. A fragment that is no step's reactant has seldom had such a start.", "Of 161 random states and tops on covered faces, a search twice as long from another seed found one lower by over 0.1 eV for 29 (18%), by 1.12 eV at most, and only a higher one for 25. It found one for 1 of the 2 that had none.", "In 14 random cases with no spin in the narrower cells, VASP's r²SCAN+rVV10 gave the saddles' heights over their two ends within 0.008 eV of this program's on average (1.0% of their mean size), and 0.04 eV at worst."], "outcome": "The top is a saddle that was converged on DFT's forces, with a negative curvature along its mode. DFT relaxations from its two sides gave the structures before and after it. Those could stop at 0.05 eV/Å, so either may be a shelf and no true minimum.", "top_above_the_reactants_eV": {"covered": {"rev-vdW-DF2": 1.06, "r²SCAN+rVV10": 0.92, "optB88-vdW": 1.21, "RPBE": 2.46, "range": "1.54 eV, 109% of their mean size (0.29 eV without RPBE)"}, "clean": {"rev-vdW-DF2": 0.54, "r²SCAN+rVV10": 0.67, "optB88-vdW": 0.51, "RPBE": 0.46}}, "top_above_the_free_molecule_eV": {"covered": {"rev-vdW-DF2": 0.57, "r²SCAN+rVV10": 0.35, "optB88-vdW": 0.59, "RPBE": 2.6, "range": "2.25 eV, 219% of their mean size (0.24 eV without RPBE)", "signs": "agree"}, "clean": {"rev-vdW-DF2": -1.24, "r²SCAN+rVV10": -1.28, "optB88-vdW": -1.28, "RPBE": -0.42}}, "rise_of_the_top_from_the_clean_face_eV": {"rev-vdW-DF2": 1.81, "r²SCAN+rVV10": 1.63, "optB88-vdW": 1.87, "RPBE": 3.02, "range": "1.39 eV, 67% of their mean size (0.24 eV without RPBE)", "signs": "agree"}, "entrance": {"about": "A rough estimate of what it costs to get through the layer. PET-MAD pressed the molecule through the layer onto the slab and lifted it off in several ways, and DFT relaxed only the highest point of the lowest one or two, with the height of its centre held and springs that keep its bonds from stretching far, which can raise it. A point whose layer then moved by over 0.8 Å is passed over, so the easiest way in may be lower. It lay 4.0 Å from the slab. That is no saddle, it includes any rearranging of the layer, and the factor has no entropy. The layer moved by up to 0.3 Å in that relaxation, so a point further in may lie higher.", "above_the_free_molecule_eV": {"rev-vdW-DF2": 0.3, "r²SCAN+rVV10": 0.29, "optB88-vdW": 0.2, "RPBE": 0.95, "range": "0.75 eV, 172% of their mean size (0.10 eV without RPBE)", "signs": "agree"}, "°C": [200, 300, 400], "log10_Boltzmann_factor": {"rev-vdW-DF2": [-3.2, -2.7, -2.3], "r²SCAN+rVV10": [-3.1, -2.6, -2.2], "optB88-vdW": [-2.1, -1.7, -1.5], "RPBE": [-10.1, -8.4, -7.1], "range": [8.0, 6.7, 5.6], "range_without_RPBE": [1.1, 1.0, 0.8]}}, "rates": {"about": "By transition-state theory, at kT/h over the highest in free energy of the top and the two sides, with no tunnelling, diffusion or count of equivalent paths. Where two fragments meet, a constant is per site, and is to be multiplied by both coverages. The adsorbate's atoms vibrate harmonically on a rigid slab, with imaginary modes and those under 50 cm⁻¹ raised to that, which understates the entropy of what is loosely bound. They leave out the layer's own vibrations and the entropy of its arrangements. The products apart have no energy here, so no rise to them is counted.", "°C": [200, 300, 400], "forward": {"rev-vdW-DF2_zero_point_change_to_the_top_eV": 0.05, "rev-vdW-DF2_prefactor_over_the_top_at_300_°C_per_s": "4.4e+09", "log10_rate_constant_per_s": {"rev-vdW-DF2": [-2.1, -0.1, 1.3], "r²SCAN+rVV10": [-0.6, 1.1, 2.3], "optB88-vdW": [-3.7, -1.5, 0.1], "RPBE": [-17.0, -12.4, -9.2], "range": [16.4, 13.5, 11.5], "range_without_RPBE": [3.1, 2.6, 2.2]}}, "from_the_gas": {"about": "Of an ideal gas that is trapped at every collision, and then either leaves or takes this step, on 15 sites a nm². It assumes a free way to where the path begins, which may be a ready hole in the layer, so the real chance may be orders of magnitude lower, as by the entrance's factor.", "collisions_per_site_and_s_at_10_Pa": [8400.0, 7600.0, 7000.0], "log10_chance_per_collision_if_the_way_in_is_free": {"rev-vdW-DF2": [-14.6, -13.3, -12.4], "r²SCAN+rVV10": [-12.2, -11.4, -10.7], "optB88-vdW": [-14.8, -13.5, -12.5], "RPBE": [-36.2, -31.1, -27.6], "range": [24.0, 19.7, 16.9], "range_without_RPBE": [2.6, 2.1, 1.8]}}}, "in_rev-vdW-DF2": {"apart": {"Al(CH3)2Cl*": "it lies clear of the slab", "Al(CH3)2*": "Al to 4 Al and 1 Ru; C to 1 Al"}, "along_the_path": {"before": {"eV_against_the_top_on_the_structures_mesh": -0.41, "parting_Al1–Cl10_Å": 2.35, "bonded": "Al to 2 Al; C to 1 Al; Cl to 1 Al"}, "top": {"eV_against_the_top_on_the_structures_mesh": 0.0, "parting_Al1–Cl10_Å": 3.14, "bonded": "Al to 4 Al and 1 Ru; C to 1 Al; Cl to 1 Al"}, "after": {"eV_against_the_top_on_the_structures_mesh": -0.03, "parting_Al1–Cl10_Å": 3.45, "bonded": "Al to 4 Al and 1 Ru; C to 1 Al; Cl to 2 Al"}}, "at_the_top": {"bonds_to_the_slab_Å": {"Al1–Ru(s)": [2.56], "Al1–Al(s)": [2.62, 2.77, 2.92, 3.03], "C6–Al(s)": [2.19], "Cl10–Al(s)": [2.25]}, "own_bonds_Å": {"Al1–C2": 1.97, "Al1–C6": 2.05}, "bader_charge_e": -0.38, "bader_charges_e": {"Al1": 1.94, "C2": -0.69, "C6": -0.97, "Cl10": -0.81}, "work_function_eV": {"the_layer_alone": 5.05, "with_it": 4.92}, "wavenumbers_cm-1": "25 136 144 176 178 194 206 236 264 280 328 346 528 588 596 629 652 714 1176 1246 1356 1378 1395 1401 2908 2927 2967 2993 3034 3084", "to_the_nearest_spectators_Å": ["H9–H(l) 1.77", "H8–H(l) 1.98", "H4–H(l) 2.07"], "structure_Å": "Al1 0.00 0.00 1.35; C2 -0.52 -0.74 3.10; H3 0.29 -0.48 3.80; H4 -0.67 -1.82 3.15; H5 -1.44 -0.24 3.46; C6 0.08 1.94 2.00; H7 1.04 1.75 2.52; H8 -0.72 1.91 2.75; H9 0.18 3.01 1.75; Cl10 1.58 -2.67 1.81; Ru(s) 0.21 -0.13 -1.20; Al(s) 2.44 0.40 -0.40; Al(s) -2.06 -0.58 -0.40; Al(s) 0.70 -2.35 -0.23; Al(s) -0.17 2.13 -0.17; H(l) 1.07 4.23 2.66; H(l) -2.27 3.11 2.48; H(l) -2.27 -2.69 2.17"}}, "notes": ["Al(CH3)2Cl* is bound differently on the clean face (Al to 4 Al and 1 Ru; C to 1 Al; Cl to 1 Al), so the two faces' values are of unlike states.", "In RPBE the reactant lies above the free molecule at this structure, so barriers and rates from that state mean little there."], "doubts": ["Some of these results are doubtful; see the notes after them."], "notes_on_the_results": {"doubts": ["In rev-vdW-DF2 1 of 6 starts of Al(CH3)2Cl* didn't stay as they were. The lowest of those bonded to a spectator, or changed or pushed off one, 0.19 eV below the given state, which may be short-lived.", "In rev-vdW-DF2 1 of 3 starts of Al(CH3)2* didn't stay as they were. The lowest of those bonded to a spectator, or changed or pushed off one, 0.85 eV below the given state, which may be short-lived.", "On a rigid slab the saddle has no imaginary mode, so its lowest one is left out of the rates."]}, "run_times": ["a search for a fragment's layers with the learned potential PET-MAD (140 atoms): 3,608 s on 16 vCPUs (AMD EPYC).", "anneals by molecular dynamics, and relaxations with a learned potential, and not DFT (112 atoms): 121 s on one shared H100.", "relaxations with a learned potential, and not DFT (112 atoms): 1 s on one shared H100.", "rev-vdW-DF2 relaxation of a slab in our DFT code, 5 runs (112 atoms): 65 to 174 s each on 16 vCPUs (AMD EPYC).", "rev-vdW-DF2 single point on a slab in our DFT code, with a search for lower electronic states, 4 runs (112 to 122 atoms): 27 to 410 s each on 16 vCPUs (AMD EPYC, Intel Xeon).", "a search for a fragment's poses with the learned potential PET-MAD (94 atoms): 673 s on 16 vCPUs (AMD EPYC).", "a search for a step's saddles with the learned potential PET-MAD, 2 runs (94 to 122 atoms): 1,490 to 1,779 s each on 16 vCPUs (AMD EPYC).", "a search for a fragment's poses among spectators with the learned potential PET-MAD (122 atoms): 1,350 s on 16 vCPUs (Intel Xeon).", "rev-vdW-DF2 search for a saddle and its ends in our DFT code, with the learned potential PET-MAD choosing the steps (122 atoms): 547 s on 16 vCPUs (AMD EPYC).", "r²SCAN+rVV10 single point on a slab in our DFT code, with a search for lower electronic states, 2 runs (112 to 122 atoms): 136 to 226 s each on 16 vCPUs (AMD EPYC, Intel Xeon).", "optB88-vdW single point on a slab in our DFT code, with a search for lower electronic states, 2 runs (112 to 122 atoms): 77 to 121 s each on 16 vCPUs (AMD EPYC, Intel Xeon).", "RPBE single point on a slab in our DFT code, with a search for lower electronic states, 2 runs (112 to 122 atoms): 74 to 115 s each on 16 vCPUs (Intel Xeon).", "rev-vdW-DF2 force constants of an adsorbate by finite differences in our DFT code, 2 runs (122 atoms): 478 to 744 s each on 16 vCPUs (AMD EPYC, Intel Xeon)."]}